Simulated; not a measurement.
{"formula": "BaLaCoTaO6", "space_group": "Cm", "property": "magnetic ground state among collinear orders", "method": {"name": "r²SCAN+U (U = 2.3 eV on Co)", "program": "dft", "known_error": "On oxides and halides with a U in our tests, it told rightly whether a magnet has a net moment or is an antiferromagnet in 158 of 184, missed measured ordered moments by 0.3 μB on average, and gave an order to 10 of 11 that really have none. Its competing phases and elements may have used any of our builds. Put on one zero, their energies agreed within 0.13 meV per atom in nine of ten, but about one magnetic run in fifty ended in another state."}, "notes": ["The moments are spins alone, and a site's is that within a sphere whose radius is about 0.4 of its atom's shortest bond.", "A label such as O1 counts that element's sites, in the structure's order.", "The values with spin–orbit coupling rest on a further run, with no atom moved and the spins started along c. All the others leave it out.", "In our tests on oxides, the gap in r²SCAN with a U missed measured ones by 0.5 eV on average, and was about as often too wide as too narrow."], "caution": "Some of these results are doubtful; see the notes after them.", "structure": {"cell": {"a": 9.898, "b": 5.73, "c": 5.745, "beta": 125.54}, "sites": [["Ba", "2a", 0, 0, 0], ["La", "2a", 0.497, 0, 0.513], ["Co", "2a", 0.7491, 0, 0.2506], ["Ta", "2a", 0.2483, 0, 0.7487], ["O", "2a", 0.0082, 0, 0.4622], ["O", "2a", 0.4906, 0, 0.083], ["O", "4b", 0.214, 0.2571, 0.9405], ["O", "4b", 0.2894, 0.2292, 0.5338]], "relaxed_in": "r²SCAN+U (U = 2.3 eV on Co)", "starting_structure": "a calculated one from the Alexandria database"}, "values": {"magnetic_order": "antiferromagnetic", "kind_of_order_is_decided_in_this_method": true, "net_moment_μB_per_formula_unit": 0.0, "site_moments_μB": {"Co": [2.63, -2.63], "O1": [0.03, -0.03], "O4": [0.03, -0.03]}, "with_spin_orbit": {"sizes_of_spin_moments_μB": {"Co": 2.62}}, "without_it_on_the_same_k_points": {"sizes_of_spin_moments_μB": {"Co": 2.63}}, "list_of_orders": [{"order": "the ground state's order (spins opposed in 2/5 of the Co–Co pairs at 5.72 Å and all at 5.75 Å)", "energy_meV_per_magnetic_atom": -4.2}, {"order": "spins opposed in 3/5 of the Co–Co pairs at 5.72 Å and none at 5.75 Å", "energy_meV_per_magnetic_atom": -4.1}, {"order": "spins opposed in 3/5 of the Co–Co pairs at 5.72 Å and all at 5.75 Å", "energy_meV_per_magnetic_atom": -0.3}, {"order": "spins opposed in 4/5 of the Co–Co pairs at 5.72 Å and none at 5.75 Å", "energy_meV_per_magnetic_atom": -0.2}, {"order": "parallel spins", "energy_meV_per_magnetic_atom": 0}]}, "ground_state": {"method": "r²SCAN+U", "program": "dft", "energy_above_hull_meV_per_atom": 30}, "notes_on_the_results": {"notes": ["By their coarse meshes of k-points, the list's energies can be several meV off.", "Spins are opposed in 2/5 of the Co–Co pairs at 5.72 Å and in all at 5.75 Å.", "This is the lowest state found from seven collinear starts. The list's distances and energies, per Co, are from rougher runs with fewer k-points, on the structure relaxed from parallel spins. With the full k-points, and relaxed only where that promised a gain, this state lies 4.3 meV per Co below parallel spins. Relaxing this order promised next to no gain, so its structure is the one to which the parallel start relaxed. The list leaves out the state without moments, which lies at +2348.", "The electrons with a U may settle in several states, and this is the lowest that a search found in this cell."]}}